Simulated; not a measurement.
{"formula": "BaGdO3", "space_group": "R-3c", "property": "plasma frequency and Fermi velocity", "method": {"name": "r²SCAN", "program": "The DFT code and BoltzTraP2 26.3.1", "known_error": "In our tests on 28 metals, its plasma frequencies missed the measured ones by 13% in the median and were mostly too high, most of all in the magnets Fe and FeSn, at 1.7 and 2.6 times the measured."}, "notes": ["BoltzTraP2 interpolated the bands from 344 irreducible k-points. The sums over the Fermi surface are at 300 K, without spin–orbit coupling. The plasma frequency is Drude's, unscreened. All electrons are taken to have one mean free path λ, which isn't calculated. Correlations that make electrons heavier are left out.", "These are the figures of the magnetic order that is given, and can change much with that order.", "The remaining notes are on the crystal's structure and ground state.", "Without a U, r²SCAN can turn an insulating oxide or halide with moments into a metal.", "r²SCAN can choose the wrong magnetic order in a metal."], "structure": {"cell": {"a": 6.223, "c": 14.969}, "sites": [["Ba", "6a", 0, 0, 0.25], ["Gd", "6b", 0, 0, 0], ["O", "18e", 0.4358, 0, 0.25]], "relaxed_in": "r²SCAN", "starting_structure": "a calculated one from the Alexandria database"}, "values": {"plasma_frequency_eV": 3.0, "rms_fermi_velocity_1e5_m_per_s": 4.63, "resistivity_times_mean_free_path_1e-16_ohm_m2": 26.3, "spin_polarisation_of_current_percent": 100}, "ground_state": {"method": "r²SCAN", "program": "dft", "energy_above_hull_meV_per_atom": 122, "magnetic_order": "ferromagnetic"}, "notes_on_the_results": {"notes": ["The resistivity times λ is 26.3 × 10⁻¹⁶ Ω m² in the ab plane and 26.4 along c, with a harmonic mean of 26.3.", "The mean plasma frequency is 3.00 eV for the majority spin and 0.00 eV for the minority spin, which add in squares. In these sums the two spins have 0.27 and 0.00 states per eV and atom. With one relaxation time, the current's spin polarisation is 100%, in favour of the majority spin."]}, "run_times": {"this_property": ["r²SCAN single point with band energies, 5 runs (10 atoms, 8×8×8 k-mesh, spin-polarised): from 15 s (bands at 55 k-points) to 27 s (bands at 320 k-points) on 16 vCPUs (AMD EPYC), summing to 1.8 min.", "BoltzTraP2, band interpolation and Boltzmann transport, 3 runs (10 atoms, 6 bands): from 5 s (55 irreducible k-points) to 5 s (344 irreducible k-points) on 4 vCPUs (AMD EPYC), summing to 15 s.", "Together these used 29 vCPU-minutes."]}}